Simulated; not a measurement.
{"formula": "AgBiSe2", "space_group": "R-3m", "property": "point defect", "of": {"defect": "Se vacancy"}, "method": {"name": "r²SCAN supercell at one k-point, searched from several starting structures in PBEsol, corrected for its size, and set against HSE06's band edges", "program": "VASP 6.6.1, with our DFT code for the band edges and the permittivity, and pydefect 0.10.1 for the correction", "known_error": "Seven anion vacancies' levels were 0.6 eV from measured ones on average; formation energies were 0.5 eV off for Schottky and Frenkel pairs, nearly all in halides, and a like calculation of neutral oxygen vacancies was 0.8 eV off."}, "notes": ["Charges from +2 to 0 were calculated, in a supercell of 48 atoms whose images lie 10.9 Å apart. There, at one mean-value k-point, away from Γ, VASP relaxed eight defect structures with PBEsol, and then, with r²SCAN, the best at each charge that the defect held. A relaxation stops, often at its first step in the second functional, once it is predicted to gain under 4 meV more in the first or 8 meV in the second, and that gain is counted. One that runs out of steps may have up to 50 meV left. The size correction (after Kumagai and Oba) uses a static permittivity of 41 to 105 by axis.", "Only the nearest neighbours are listed, so longer bonds may be left out.", "The remaining notes are on the crystal's structure and ground state.", "A measured crystal that otherwise matches it is reported with a distortion to a lower symmetry, which the calculated one lacks.", "r²SCAN puts Cu's and Ag's filled d levels too high, so such a compound's gap is typically 0.6 to 1.1 eV too narrow, and can close.", "With spin–orbit coupling a gap in r²SCAN is usually too narrow, so it needn't be nearer the real one than the gap without."], "caution": "Some of these results are doubtful; see the notes after them.", "values": {"host_band_gap_eV": 0.72, "stable_charges": [2, 0], "further_charges_may_be_stable": true, "transition_levels": [{"charges": "+2/0", "above_valence_band_eV": 0.3, "below_conduction_band_eV": 0.42}], "formation_energy_with_fermi_level_at_valence_band_top_eV": {"+2": 0.71, "+1": 1.15, "0": 1.3}, "formation_energy_with_fermi_level_in_mid_gap_eV": 1.3, "growth_for_these_energies": {"favours_the_defect": "most", "chemical_potentials_from_elements_at_0_K_eV": {"Se": -0.42}, "in_equilibrium_with": ["elemental Ag", "solid AgBi₃Se₅ (structure by analogy)"]}, "opposite_growth": {"chemical_potentials_from_elements_at_0_K_eV": {"Se": -0.04}, "in_equilibrium_with": ["solid AgSe₂ (structure by analogy)", "solid Bi₂Se₃ from the Materials Project"], "adds_to_formation_energy_eV": 0.39}, "capture_of_a_carrier": {"charge_before": 1, "captures": "hole", "zero_phonon_line_eV": 0.44, "relaxation_energy_eV": 0.29, "mean_phonon_energy_meV": 12, "huang_rhys_factor": 23.4, "classical_barrier_to_nonradiative_capture_eV": 0.02, "emission_peak_if_radiative_eV": null, "emission_width_at_300_K_eV": null}}, "structure": {"cell": {"a": 4.171, "c": 19.801}, "sites": [["Ag", "3a", 0, 0, 0], ["Bi", "3b", 0, 0, 0.5], ["Se", "6c", 0, 0, 0.2538]], "relaxed_in": "r²SCAN", "starting_structure": "a measured one from the Crystallography Open Database"}, "ground_state": {"method": "r²SCAN", "program": "our DFT code", "energy_above_hull_meV_per_atom": 0, "magnetic_order": "none"}, "notes_on_the_results": {"notes": ["Aligned by the mean electrostatic potential, HSE06's valence-band top lies 0.24 eV below r²SCAN's, and its conduction-band bottom level with r²SCAN's, whose gap is 0.48 eV with the supercell's settings. These values leave out spin–orbit coupling, which narrows the ground state's gap by 0.28 eV. Unless it is said below, a deep level stays put while those edges move, so its depth changes by that edge's shift.", "The level (+2/0) takes more than one electron at once (negative U), and there the charge +1 lies 0.14 eV higher.", "At a charge of +2, its 3 nearest Ag (at first 2.88 Å away) move about 0.15 Å outwards, and its 3 nearest Bi (at first 2.96 Å away) move about 0.1 Å outwards. At a charge of 0, one Ag atom nearby moves 1.1 Å towards the site, and then has 2 Ag at 2.84 to 2.87 Å, 4 Se at 2.86 to 3.25 Å and 2 Bi at 3.26 Å, while 2 other Ag atoms move 0.9 to 1.1 Å towards the site.", "At a charge of +1 the defect can capture a hole from the valence-band top, which frees 0.44 eV. The atoms then move, by 5.1 amu^½ Å in mass-weighted distance, and give 0.29 eV to phonons, so the emission peaks at 0.16 eV. Of that relaxation, 0.05 eV is the correction for the cell's size, mostly for the ions' polarisation beyond it. The motion and its forces are only those within the cell. By the forces that set off that motion, the phonons' mean energy is 12 meV, and so the Huang–Rhys factor is 23. That makes the band 0.14 eV wide at half its height in the cold, and 0.29 eV at 300 K. The two states' parabolas cross 0.02 eV up, which is the classical barrier to capture without light. Any error in HSE06's gap passes into these energies. This capture is at the level (+2/+1), 0.44 eV above the valence-band top and 0.28 eV below the conduction-band bottom. That isn't among the levels above, since the state at a charge of +1 misses being stable by 0.14 eV where it comes nearest. In that state, with one unpaired electron and 45% of the atoms' spin on three Bi, its 3 nearest Ag (at first 2.88 Å away) move about 0.1 Å outwards, and its 3 nearest Bi (at first 2.96 Å away) move about 0.05 Å inwards. Stiff modes rule the phonons' mean energy, so the Huang–Rhys factor is a lower bound. By these energies so much of what the capture frees goes to phonons that it would hardly give light, so its peak and width are only for information. In our tests in GaN, this method's emission peaks were 0.15 to 0.9 eV too low.", "No run was made at a negative charge, since the search stops where PBEsol shows no level of the defect's own for more electrons, so such a state isn't ruled out. That near the valence-band top, and at so high a charge, (+2/0) may not lie in the gap at all, given the error of the correction for the cell's size.", "The remaining notes are on the crystal's structure and ground state.", "The crystal's relaxation began in space group P-3m1 with 12 atoms in the primitive cell, and ended within 0.03 Å of the higher symmetry of space group R-3m.", "Learned potentials relaxed some other structures of this formula and put them higher, and DFT didn't calculate them, so one may still be lower."]}, "run_times": {"this_property": ["Our DFT code, HSE06 single point with band energies (4 atoms, 196 k-points, bands at 7 k-points): 80 s on 16 vCPUs (AMD EPYC).", "Our DFT code, HSE06 single point (4 atoms, 196 k-points): 23 s on 16 vCPUs (AMD EPYC).", "Our DFT code, r²SCAN single point with band energies (4 atoms, 196 k-points, bands at 4 k-points): 7 s on 4 vCPUs (AMD EPYC).", "Our DFT code, r²SCAN DFPT Γ-point phonons, permittivity and Born charges with their ground state (4 atoms, 256 k-points, 1,372-point k-mesh for the density and further k-points of its own for the field's response): 53 s on 16 vCPUs (AMD EPYC).", "pydefect, finite-size charge corrections, 9 runs: 2 to 3 s each on 4 vCPUs, summing to 21 s.", "Its runs, timed or not, include those on the perfect crystal, and any on an element, but not those behind its hull of competing phases."]}}